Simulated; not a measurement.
{"formula": "La4ZnSe2S", "space_group": "P2/m", "property": "plasma frequency and Fermi velocity", "method": {"name": "r²SCAN+rVV10", "program": "The DFT code and BoltzTraP2 26.3.1", "known_error": "In our tests on 28 metals, its plasma frequencies missed the measured ones by 13% in the median and were mostly too high, most of all in the magnets Fe and FeSn, at 1.7 and 2.6 times the measured."}, "notes": ["BoltzTraP2 interpolated the bands from 5083 irreducible k-points. The sums over the Fermi surface are at 300 K, without spin–orbit coupling. The plasma frequency is Drude's, unscreened. All electrons are taken to have one mean free path λ, which isn't calculated. Correlations that make electrons heavier are left out."], "structure": {"cell": {"a": 7.455, "b": 4.215, "c": 7.514, "beta": 108.83}, "sites": [["La", "2m", 0.2573, 0, 0.7585], ["La", "2n", 0.2519, 0.5, 0.2462], ["Zn", "1a", 0, 0, 0], ["Se", "1f", 0, 0.5, 0.5], ["Se", "1g", 0.5, 0, 0.5], ["S", "1e", 0.5, 0.5, 0]], "relaxed_in": "r²SCAN+rVV10", "starting_structure": "a calculated one from the Alexandria database"}, "values": {"plasma_frequency_eV": 2.34, "rms_fermi_velocity_1e5_m_per_s": 3.53, "resistivity_times_mean_free_path_1e-16_ohm_m2": 33.7, "lowest_plasma_frequency_eV": 1.97, "highest_plasma_frequency_eV": 2.88, "resistivity_times_mean_free_path_along_best_axis_1e-16_ohm_m2": 23.8, "resistivity_times_mean_free_path_along_worst_axis_1e-16_ohm_m2": 43.2}, "ground_state": {"method": "r²SCAN+rVV10", "program": "dft", "energy_above_hull_meV_per_atom": 53, "magnetic_order": "none"}, "notes_on_the_results": {"notes": ["The plasma frequency is 2.88 eV at 2° from [101], 2.05 along b and 1.97 at 2° from [10−1], with a root mean square of 2.34. On their own k-mesh, these sums have 0.47 states per eV and atom at the Fermi level.", "The resistivity times λ is 23.8 × 10⁻¹⁶ Ω m² at 3° from [101], 42.1 at 3° from [10−1] and 43.2 along b, with a harmonic mean of 33.7."]}, "run_times": {"this_property": ["r²SCAN+rVV10 single point with band energies, 11 runs (8 atoms, 224 k-points): from 9 s (bands at 100 k-points) to 52 s (bands at 1,695 k-points) on 16 vCPUs (AMD EPYC), summing to 5.0 min.", "BoltzTraP2, band interpolation and Boltzmann transport, 4 runs (8 atoms): from 2 s (4 bands, 100 irreducible k-points) to 16 s (6 bands, 1,853 irreducible k-points) on 4 vCPUs (AMD EPYC), summing to 26 s.", "BoltzTraP2, band interpolation and Boltzmann transport (8 atoms, 6 bands, 5,083 irreducible k-points): 85 s on 32 vCPUs (AMD EPYC).", "Together these used 2.1 vCPU-hours."]}}